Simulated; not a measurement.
{"formula": "Sc9Mg3O2", "space_group": "P-3m1", "property": "surface energy and work function", "of": {"face": "(1 0 -1 0)", "terminations": ["ScMg, with 2 Sc at 0.94 Å beneath it as cut", "2 Sc, with ScMgO at 0.92 Å, 2 Sc at 1.83 Å and ScMgO at 2.74 Å beneath it as cut"]}, "method": {"name": "r²SCAN on a slab", "program": "dft", "known_error": "In our r²SCAN tests on four faces of Fe and Ni, work functions were 0.25 to 1.0 eV too low, and Fe's mean surface energy matched measurement; other magnets' are untested."}, "notes": ["The slab was started in the crystal's magnetic order, and no other was tried at the face.", "The surface stress is rough: in our test on one face of a metal, it went from 0.8 to 1.9 N/m with the mesh and the thickness.", "The cut breaks 19.9 Sc–Mg (3.18 to 3.22 Å), 19.9 Sc–Sc (3.15 to 3.30 Å) and 2.0 Sc–O (2.23 Å) bonds per nm², for the two new faces together.", "The slab's two sides differ, so its energy and stress are their means, and any pair of numbers is in the order of the terminations.", "The slab is bare and stoichiometric. A learned potential (PET-OMat) chose its cut and starting positions, from which r²SCAN relaxed it, with its middle held. A reconstruction may have been missed, and no other thickness was tried."], "caution": "Some of these results are doubtful; see the notes after them.", "values": {"mean_surface_energy_J_per_m2": 1.35, "work_function_eV": [3.52, 3.4], "mean_tensile_surface_stress_averaged_over_directions_N_per_m": 0.6, "outer_atoms_move_out_from_slab_middle_A": [{"Mg": -0.06, "Sc": -0.11}, {"Sc": -0.08}]}, "structure": {"cell": {"a": 6.397, "c": 7.84}, "sites": [["Sc", "3e", 0.5, 0, 0], ["Sc", "6i", 0.1698, 0.8302, 0.3275], ["Mg", "1a", 0, 0, 0], ["Mg", "2d", "1/3", "2/3", 0.6643], ["O", "2d", "1/3", "2/3", 0.1584]], "relaxed_in": "r²SCAN", "starting_structure": "a calculated one from the Alexandria database", "slab": {"atoms": 28, "thickness_A": 11.1, "surface_cell": {"a": 6.4, "b": 7.84, "gamma": 90.0}}}, "ground_state": {"method": "r²SCAN", "program": "dft", "energy_above_hull_meV_per_atom": 36, "magnetic_order": "ferromagnetic", "kind_of_order_is_decided_in_this_method": false}, "notes_on_the_results": {"notes": ["The final run, on a finer mesh than the relaxation's, leaves forces of up to 0.13 eV/Å, so the moves are rough.", "Another cut of this face gives 1.32 J/m².", "The remaining notes are on the crystal's structure and ground state.", "The magnetic order is undecided, since the lowest states are too close to rank with confidence. DFT often gives a metal weak moments that the real one lacks, so this one's may not be real."]}, "run_times": {"this_property": ["The learned potential PET-OMat, first guess at the structure, which DFT may not use (14 atoms): 10 s on 4 vCPUs (AMD EPYC).", "The learned potential PET-OMat, screening and relaxations of candidate slabs, 3 runs (at most 96 atoms): from 60 s (1 face) to 3.5 min (13 faces) on 16 vCPUs (AMD EPYC), summing to 6.0 min.", "r²SCAN relaxation in a fixed cell, 4 runs (spin-polarised, cell with vacuum): from 63 s (28 atoms, 36 k-points, 4 steps) to 6.9 min (56 atoms, 18 k-points, 6 steps) on 16 vCPUs (AMD EPYC), summing to 17 min.", "r²SCAN single point, 9 runs (spin-polarised): from 74 s (28 atoms, 81 k-points, cell with vacuum) to 5.4 min (42 atoms, 81 k-points, cell with vacuum) on 16 vCPUs, summing to 33 min.", "r²SCAN single point, 2 runs (14 atoms, 9×9×9 k-mesh, spin-polarised): 93 s to 1.8 min each on 4 vCPUs.", "r²SCAN single point (14 atoms, 1,215 k-points, spin-polarised): 11 s on one H100 GPU.", "Together these used 15 vCPU-hours and 11 s of an H100.", "These runs were for 4 cuts of its faces together."]}}